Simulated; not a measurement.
{"material": "amorphous Sn₆₉Zn₂₅Ga₆ oxide", "nominal_atomic_percent": {"Ga": 2.21, "O": 63.24, "Sn": 25.37, "Zn": 9.19}, "how_its_cells_were_made": "The learned potential PET-MAD-S 1.6 cooled 6 melts of about 98 atoms (starting temperature 3300 to 4100 K) at 72 to 220 K/ps, with its pressure corrected to DFT's, to 45% of their starting temperature, and then to 300 K in a few ps. VASP, in r²SCAN+rVV10 without spin, then relaxed each glass's atoms and volume at 0 K. Springs kept the hot anions from pairing. So fast a quench leaves more disorder than a real glass has, and the composition may really crystallise or unmix.", "cell": "Number 2 of 6. One cell's values scatter about the glass's.", "atoms_in_the_cell": {"Ga": 2, "O": 62, "Sn": 25, "Zn": 9}, "structure": {"method": "A learned potential's quench, last relaxed in r²SCAN+rVV10 by our DFT code.", "cubic_cell_side_angstrom": 10.647, "positions_angstrom": {"Ga": [[9.09, 6.38, 2.6], [3.0, 3.07, 0.72]], "O": [[7.98, 10.23, 2.1], [10.0, 1.03, 6.16], [2.44, 4.56, 1.79], [7.72, 6.95, 1.5], [1.49, 5.64, 9.75], [7.76, 4.8, 3.15], [6.6, 0.7, 5.72], [3.82, 7.1, 9.33], [8.98, 6.84, 4.39], [4.67, 2.25, 0.76], [2.56, 7.35, 6.82], [10.08, 4.81, 2.08], [4.96, 4.71, 10.29], [2.14, 0.53, 8.06], [2.8, 4.05, 4.52], [5.17, 0.42, 3.39], [4.52, 9.42, 8.95], [0.01, 6.37, 6.89], [4.77, 9.18, 6.32], [7.96, 9.19, 10.28], [6.31, 8.73, 3.8], [2.86, 1.74, 2.65], [3.09, 0.15, 5.03], [5.39, 2.93, 4.67], [8.14, 2.1, 3.66], [7.24, 1.22, 10.43], [10.54, 7.5, 2.0], [2.44, 7.38, 1.05], [0.87, 8.96, 5.55], [7.09, 9.45, 7.89], [7.91, 1.66, 7.63], [9.64, 1.9, 1.21], [10.28, 4.32, 4.98], [2.15, 4.64, 7.29], [8.49, 9.77, 4.95], [1.23, 8.65, 9.3], [7.36, 3.92, 0.52], [6.22, 3.7, 8.22], [9.99, 0.58, 9.29], [7.09, 4.57, 5.8], [6.82, 6.59, 9.39], [2.83, 10.2, 0.45], [4.55, 5.68, 7.21], [9.05, 4.44, 7.7], [1.59, 1.88, 0.33], [0.36, 2.54, 3.35], [5.18, 5.0, 2.28], [9.61, 8.99, 7.62], [5.39, 1.26, 8.59], [4.58, 6.2, 4.48], [5.45, 9.78, 0.72], [3.19, 3.27, 9.34], [0.17, 10.16, 0.87], [7.76, 6.97, 6.84], [1.82, 6.28, 3.91], [4.05, 2.14, 6.65], [9.79, 6.71, 9.55], [0.53, 3.07, 8.57], [5.01, 7.29, 1.26], [0.72, 10.38, 3.45], [1.64, 2.12, 5.74], [3.23, 8.36, 3.26]], "Sn": [[8.61, 3.34, 2.07], [8.97, 5.51, 5.92], [3.87, 8.53, 0.06], [0.89, 1.12, 2.06], [7.21, 0.27, 3.8], [8.39, 10.54, 6.78], [3.48, 5.23, 8.95], [0.78, 8.15, 7.32], [3.57, 6.36, 2.52], [4.47, 9.38, 4.4], [0.14, 5.04, 8.41], [3.0, 5.73, 5.73], [6.0, 4.73, 4.09], [5.95, 2.82, 10.0], [8.25, 7.86, 8.72], [6.24, 10.32, 9.53], [0.67, 7.25, 0.16], [3.51, 2.12, 4.56], [6.34, 5.79, 0.63], [1.27, 0.08, 9.85], [2.25, 2.56, 7.64], [1.05, 4.42, 3.38], [6.15, 2.37, 6.74], [8.93, 0.19, 0.39], [1.05, 0.25, 5.34]], "Zn": [[6.5, 5.54, 7.67], [9.53, 2.26, 8.26], [1.15, 8.36, 3.39], [6.79, 8.66, 1.77], [4.07, 0.06, 7.41], [4.28, 0.55, 1.61], [9.69, 2.48, 4.88], [7.61, 8.04, 5.09], [4.38, 7.83, 7.6]]}}, "density": {"method": "The volume that VASP's r²SCAN+rVV10 gave after the learned potential's quench.", "known_error": "It was 4% from the measured density (root mean square) in 45 oxide glasses and dense films.", "g_per_cm3": 6.45}, "thermal_conductivity": {"method": "Calculated by the harmonic theory of Allen and Feldman, in r²SCAN+rVV10 without spin, by our plane-wave PAW DFT code. That relaxed the cell's atoms again at its volume, to 0.003 eV/Å, and found its force constants by perturbation theory, at 500 eV and Γ. They were interpolated to 4×4×4 wavevectors, with the long-ranged forces of the Born charges. A mode's diffusivity sums its couplings to the others by the heat flux, and we gave that sum's delta function a Gaussian's standard deviation of 1.1 meV, which is four spacings of the lower half of the modes. The modes have Bose–Einstein statistics, and the structure is frozen at every temperature. Anharmonicity, the long free paths of sound waves, any electrons' heat and a film's interfaces are left out.", "known_error": "It usually reads low, and it failed its check on films. For about 55 bulk oxide glasses at room temperature, it gave a median 0.8 of the measured value, and 0.65 to 1.1 for eight in ten. About a quarter of those were measured as diffusivities, which we multiplied by our own heat capacities. For 19 oxide and nitride films the median was 0.8 too, but that range was 0.5 to 1.6, and it predicted the changes between one laboratory's films no better than assuming none. In–Zn and In–Ga–Zn oxides read 0.45 to 0.75, and no oxide of Hf or Zr could be checked. Other temperatures are nearly unchecked, and the cold values can be much lower still, as Si₃N₄'s was at 100 K.", "at_300_k_w_per_m_k": 0.829, "along_x_y_and_z_at_300_k_w_per_m_k": [0.81, 0.873, 0.803], "by_temperature_w_per_m_k": {"100 K": 0.432, "150 K": 0.586, "200 K": 0.696, "250 K": 0.774, "300 K": 0.829, "400 K": 0.896, "500 K": 0.933, "600 K": 0.955}}, "dielectric_response": {"method": "Perturbation theory in r²SCAN+rVV10 by our DFT code, on a shifted 2×2×2 mesh, with the ions' part from the harmonic modes at Γ. One soft mode can dominate that part in a cell.", "known_error": "These weren't themselves checked against measurements. In 356 oxide cells both constants were a median 2% above those of a method in VASP, whose static constant erred by about 25% against measured oxides. That one was 1.6 to 1.8 times too high for five of nine films with much La or Zr, and only 0.4 to 0.6 of the four highest measured constants, those of Nb₂O₅, SrTa₂O₆, LaLuO₃ and a bismuth borate.", "electronic_dielectric_constant": 4.29, "static_dielectric_constant": 14.8, "mean_born_charges_e": {"Ga": 3.21, "O": -2.07, "Sn": 4.07, "Zn": 2.26}}, "notes_on_the_results": {"remarks": ["1 of the 6 melts showed Bragg peaks at first, and ended amorphous only when cooled again, faster."]}, "run_times": ["r²SCAN+rVV10 relaxation, perturbation theory with a field and Allen–Feldman sums in our DFT code (98 atoms): 631 s on 16 vCPUs (AMD EPYC)."]}